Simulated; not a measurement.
{"formula": "Rb2Cd2InCl7", "space_group": "I4/mmm", "property": "orbital make-up of the electronic states", "method": {"name": "r²SCAN+rVV10, with Löwdin's projections of the states", "program": "our DFT code", "known_error": "In our tests on 61 crystals, our DFT code and VASP agreed within 0.05 eV on a centre and 1 point on a share nine times in ten, but another choice of orbitals often changes a share by 10 to 60% of itself, and typically moves a centre by 0.1 eV, or by 0.3 for an early metal's d and 0.7 for a metal's p."}, "notes": ["Our DFT code projects the states on free atoms' orbitals, made orthogonal by Löwdin's method, and our own script averages over energy, so counts and shares are approximate.", "A shell's centre is the mean energy of the middle 80% of its filled states, over all its element's atoms, and its marks are the means around their 10% and 90% points. Its count includes its share of the bonds, so a formally empty shell has one too.", "In our tests against measurement (in arXiv:1505.05245 and arXiv:2007.11150), r²SCAN put the d states of Zn and Cd 1.6 to 3.2 eV too high.", "Energies are from the valence-band top, and states are counted down to −17 eV. A shell may have gaps between its marks, so its centre is a mean and needn't be a level. Weight in a distant band can pull a mark far out, and the centre too.", "The shares of the highest filled and the lowest empty state are means over any states that are degenerate with them. Those within 0.3 eV can differ, since a flatter band nearby can outweigh that state.", "These states are calculated without spin–orbit coupling, which would split In 5p and Rb 4p.", "The remaining notes are on the crystal's structure and ground state.", "The gap of a halide in r²SCAN+rVV10 is typically 25 to 35% too narrow, by our tests."], "caution": "Some of these results are doubtful; see the notes after them.", "structure": {"cell": {"a": 5.165, "c": 26.176}, "sites": [["Rb", "4e", 0, 0, 0.1794], ["Cd", "4e", 0, 0, 0.4], ["In", "2a", 0, 0, 0], ["Cl", "2b", 0, 0, 0.5], ["Cl", "4e", 0, 0, 0.3023], ["Cl", "8g", 0, 0.5, 0.094]], "relaxed_in": "r²SCAN+rVV10", "starting_structure": "a calculated one from the Alexandria database"}, "values": {"filled_shells": {"Rb 4p": {"electrons_per_atom": 6.0, "centre_eV": -9.06, "lower_mark_eV": -9.1, "upper_mark_eV": -9.0}, "Cd 4d": {"electrons_per_atom": 10.0, "centre_eV": -6.89, "lower_mark_eV": -7.2, "upper_mark_eV": -6.2}, "In 5s": {"electrons_per_atom": 2.0, "centre_eV": -1.44, "lower_mark_eV": -3.1, "upper_mark_eV": -0.1}, "In 5p": {"electrons_per_atom": 0.6, "centre_eV": null, "lower_mark_eV": null, "upper_mark_eV": -1.3}, "Cl 3p": {"electrons_per_atom": 5.7, "centre_eV": -1.53, "lower_mark_eV": -3.5, "upper_mark_eV": -0.6}}, "shares_within_0.3_eV_of_the_valence_band_top_percent": {"Cl 3p": 56, "In 5s": 40, "Cd 4d": 2, "the rest": 1}, "shares_within_0.3_eV_of_the_conduction_band_bottom_percent": {"Cl 3p": 11, "the rest": 88}, "shares_of_the_highest_filled_state_percent": {"In 5s": 52, "Cl 3p": 47, "the rest": 1}, "shares_of_the_lowest_empty_state_percent": {"Cl 3p": 9, "In 5s": 1, "the rest": 90}}, "ground_state": {"method": "r²SCAN+rVV10", "program": "our DFT code", "energy_above_hull_meV_per_atom": 46, "magnetic_order": "none"}, "notes_on_the_results": {"notes": ["Part of In 5p lies far down, among the s bands, which pull its lower mark down to −14.2 eV, and can pull its centre too, which comes out at −4.26 eV, so neither is given as a value.", "The highest energy at which Rb 4p holds most of the states is −8.99 eV, and the next band begins 1.50 eV above that.", "The rest of the states lies in shells that aren't named, such as most elements' outer s, or in no orbital, as between the atoms. At the conduction-band bottom it is so large that the named shells are a poor description. Most metals' empty p shells aren't projected on, so their neighbours' counts and shares take in part of that weight."]}, "run_times": {"this_property": ["Our DFT code, r²SCAN+rVV10 single point with density of states (12 atoms, 5×5×5 k-mesh, 11×11×11 k-mesh for the density of states): 38 s on 16 vCPUs (Intel Xeon)."]}}